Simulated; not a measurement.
{"formula": "Sc3AsS2", "space_group": "P-3m1", "property": "orbital make-up of the electronic states", "method": {"name": "r²SCAN, with Löwdin's projections of the states", "program": "our DFT code", "known_error": "In our tests on 61 crystals, our DFT code and VASP agreed within 0.05 eV on a centre and 1 point on a share nine times in ten, but another choice of orbitals often changes a share by 10 to 60% of itself, and typically moves a centre by 0.1 eV, or by 0.3 for an early metal's d and 0.7 for a metal's p."}, "notes": ["Our DFT code projects the states on free atoms' orbitals, made orthogonal by Löwdin's method, and our own script averages over energy, so counts and shares are approximate.", "A shell's centre is the mean energy of the middle 80% of its filled states, over all its element's atoms, and its marks are the means around their 10% and 90% points. Its count includes its share of the bonds, so a formally empty shell has one too.", "Energies are from the Fermi level, and states are counted down to −17 eV. A shell may have gaps between its marks, so its centre is a mean and needn't be a level. Weight in a distant band can pull a mark far out, and the centre too.", "Densities of states are of both spins, and are converged to about 5%, except beside narrow peaks and in dips. Those at the Fermi level are averaged over about 0.1 eV, so beside a steep edge they take in its tail.", "The rest of the states lies in shells that aren't named, such as most elements' outer s, or in no orbital, as between the atoms. Most metals' empty p shells aren't projected on, so their neighbours' counts and shares take in part of that weight.", "The d shell of Sc is wide enough to take in part of the neighbours' states, so its weight in the filled states and at the Fermi level can be too high."], "structure": {"cell": {"a": 3.751, "c": 9.17}, "sites": [["Sc", "1a", 0, 0, 0], ["Sc", "2d", "1/3", "2/3", 0.3289], ["As", "1b", 0, 0, 0.5], ["S", "2d", "1/3", "2/3", 0.838]], "relaxed_in": "r²SCAN", "starting_structure": "a calculated one from the Open Quantum Materials Database"}, "values": {"filled_shells": {"Sc 3d": {"electrons_per_atom": 1.9, "centre_eV": -3.5, "lower_mark_eV": null, "upper_mark_eV": -0.3}, "As 4s": {"electrons_per_atom": 1.6, "centre_eV": -11.6, "lower_mark_eV": -12.1, "upper_mark_eV": -10.6}, "As 4p": {"electrons_per_atom": 4.1, "centre_eV": -3.42, "lower_mark_eV": -5.3, "upper_mark_eV": -2.2}, "S 3p": {"electrons_per_atom": 4.8, "centre_eV": -5.56, "lower_mark_eV": -6.8, "upper_mark_eV": -4.3}}, "states_at_the_fermi_level_per_eV_per_atom": 0.45, "mean_states_per_eV_per_atom_in_ranges_from_the_fermi_level": {"−1.5 to 0 eV": 0.22, "−0.3 to 0 eV": 0.39, "0 to 0.3 eV": 0.49, "0 to 1.5 eV": 0.87}, "shares_at_the_fermi_level_percent": {"Sc 3d": 86, "S 3p": 5, "As 4p": 3, "the rest": 7}, "states_at_the_fermi_level_per_eV_per_atom_of_its_element": {"Sc 3d": 0.77, "As 4s": 0.004, "As 4p": 0.075, "S 3p": 0.062}}, "ground_state": {"method": "r²SCAN", "program": "our DFT code", "energy_above_hull_meV_per_atom": 13, "magnetic_order": "none"}, "notes_on_the_results": {"notes": ["Part of Sc 3d lies far down, among the s bands, which pull its lower mark down to −9.3 eV, so that isn't given as a value.", "Within 1.5 eV of the Fermi level the density of states, per eV and atom and averaged over about 0.1 eV, is highest (1.62) at the upper end of that range. Within 1.5 eV of the Fermi level it is lowest (0.071) at the lower end of that range.", "The remaining notes are on the crystal's structure and ground state.", "Another structure of this formula, one from Alexandria in space group Immm, lies 7 meV per atom below the crystal."]}, "run_times": {"this_property": ["Our DFT code, r²SCAN single point with density of states (6 atoms, 484 k-points, 2,800-point k-mesh for the density of states): 8 s on 16 vCPUs (AMD EPYC)."]}}